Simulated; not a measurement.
{"formula": "LaPd", "space_group": "Cmcm", "property": "surface energy and work function", "of": {"face": "(0 0 1)", "termination": "LaPd, with LaPd at 2.33 Å beneath it as cut"}, "method": {"name": "r²SCAN on a slab", "program": "dft", "known_error": "In our r²SCAN tests, work functions were 0.2 eV too low on average and up to 0.7 (37 faces of 16 crystals), and five elements' mean surface energies within 21% of measurement; compounds' are untested."}, "notes": ["The surface stress is rough: in our test on one face of a metal, it went from 0.8 to 1.9 N/m with the mesh and the thickness.", "The slab is bare and stoichiometric. A learned potential (PET-OMat) chose its cut and starting positions, from which r²SCAN relaxed it. A reconstruction may have been missed, and no other thickness was tried."], "structure": {"cell": {"a": 3.97, "b": 11.091, "c": 4.653}, "sites": [["La", "4c", 0, 0.1345, 0.25], ["Pd", "4c", 0, 0.4121, 0.25]], "relaxed_in": "r²SCAN", "starting_structure": "a calculated one from the Materials Project", "slab": {"atoms": 12, "thickness_A": 14.0, "surface_cell": {"a": 3.97, "b": 5.89, "gamma": 109.7}}}, "values": {"surface_energy_J_per_m2": 1.02, "work_function_eV": 3.02, "tensile_surface_stress_averaged_over_directions_N_per_m": 1.0, "outer_atoms_move_out_from_slab_middle_A": {"La": -0.06, "Pd": -0.21}}, "ground_state": {"method": "r²SCAN", "program": "dft", "energy_above_hull_meV_per_atom": 0, "magnetic_order": "none"}, "notes_on_the_results": {"notes": ["The cut breaks 18.2 La–Pd (3.10 Å), 13.6 La–La (3.78 to 3.99 Å) and 4.5 Pd–Pd (3.03 Å) bonds per nm², for the two new faces together."]}, "run_times": {"this_property": ["The learned potential PET-OMat, first guess at the structure, which DFT may not use (4 atoms): 11 s on 4 vCPUs (AMD EPYC).", "The learned potential PET-OMat, screening and relaxations of candidate slabs, 3 runs (at most 112 atoms): from 24 s (1 face) to 72 s (13 faces) on 16 vCPUs (Intel Xeon), summing to 2.2 min.", "r²SCAN relaxation in a fixed cell, 4 runs (cell with vacuum, 4 steps): from 16 s (12 atoms, 80 k-points) to 31 s (16 atoms, 56 k-points) on 16 vCPUs (AMD EPYC), summing to 92 s.", "r²SCAN single point, 4 runs (cell with vacuum): from 19 s (12 atoms, 168 k-points) to 34 s (16 atoms, 120 k-points) on 16 vCPUs (AMD EPYC), summing to 1.9 min.", "r²SCAN single point, 3 runs (4 atoms): from 26 s (14×14×14 k-mesh) to 48 s (2,016 k-points) on 4 vCPUs (AMD EPYC), summing to 2.0 min.", "Together these used 99 vCPU-minutes.", "These runs were for 4 cuts of its faces together."]}}